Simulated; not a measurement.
{"formula": "Ho2Al3Si2", "space_group": "C2/m", "property": "surface energy and work function", "of": {"face": "(1 1 -2)", "termination": "Si, with Ho2Al3 at 0.48 Å beneath it as cut"}, "method": {"name": "r²SCAN on a slab", "program": "our DFT code", "known_error": "In our r²SCAN tests, work functions were 0.2 eV too low on average and up to 0.7 (37 faces of 16 crystals), and five elements' mean surface energies within 21% of measurement; compounds' are untested."}, "notes": ["The surface stress is rough: in our test on one face of a metal, it went from 0.8 to 1.9 N/m with the mesh and the thickness.", "The slab is bare and stoichiometric. A learned potential (PET-OMat) chose its cut and starting positions, from which r²SCAN relaxed it. A reconstruction may have been missed, and no other thickness was tried.", "The remaining notes are on the crystal's structure and ground state.", "Ho is calculated as trivalent, with its 4f electrons held in the core, so their moment and levels are left out. Its PAW file is pslibrary's, regenerated with an added f projector that was set by agreement with VASP."], "structure": {"cell": {"a": 10.084, "b": 4.02, "c": 6.566, "beta": 100.8}, "sites": [["Ho", "4i", 0.3802, 0, 0.6774], ["Al", "2a", 0, 0, 0], ["Al", "4i", 0.3062, 0, 0.1319], ["Si", "4i", 0.0928, 0, 0.6405]], "relaxed_in": "r²SCAN", "starting_structure": "a measured one from the Crystallography Open Database", "slab": {"atoms": 35, "thickness_A": 12.6, "surface_cell": {"a": 5.43, "b": 9.62, "gamma": 82.2}}}, "values": {"surface_energy_J_per_m2": 1.15, "work_function_eV": 3.87, "tensile_surface_stress_averaged_over_directions_N_per_m": 0.9, "outer_atoms_move_out_from_slab_middle_A": {"Si": 0.07}}, "ground_state": {"method": "r²SCAN", "program": "our DFT code", "energy_above_hull_meV_per_atom": 0, "magnetic_order_without_4f_moments": "none"}, "notes_on_the_results": {"notes": ["The cut breaks 15.5 Ho–Al (3.00 to 3.52 Å), 7.7 Al–Si (2.60 to 2.70 Å), 7.7 Ho–Si (2.95 to 2.98 Å), 5.8 Al–Al (2.75 to 3.04 Å) and 1.9 Ho–Ho (3.66 Å) bonds per nm², for the two new faces together."]}, "run_times": {"this_property": ["The learned potential PET-OMat, first guess at the structure, which DFT may not use (7 atoms): 11 s on 4 vCPUs (Intel Xeon).", "The learned potential PET-OMat, screening and relaxations of candidate slabs, 3 runs (at most 112 atoms): from 23 s (1 face) to 2.7 min (15 faces) on 16 vCPUs, summing to 3.7 min.", "Our DFT code, r²SCAN relaxation in a fixed cell, 4 runs (cell with vacuum): from 20 s (14 atoms, 81 k-points, 5 steps) to 50 s (28 atoms, 35 k-points, 7 steps) on 16 vCPUs, summing to 2.4 min.", "Our DFT code, r²SCAN single point, 3 runs: from 35 s (7 atoms, 1,560 k-points) to 3.4 min (35 atoms, 60 k-points, cell with vacuum) on 4 vCPUs (Intel Xeon 6975P-C), summing to 4.9 min.", "Our DFT code, r²SCAN single point, 5 runs: from 13 s (14 atoms, 196 k-points, cell with vacuum) to 1.7 min (14 atoms, 770 k-points) on 16 vCPUs, summing to 4.0 min.", "Together these used 3.0 vCPU-hours.", "These runs were for 4 cuts of its faces together."]}}